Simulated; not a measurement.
{"formula": "WN2", "space_group": "Fd-3m", "property": "point defect", "of": {"defect": "V on W's site"}, "method": {"name": "DD-RSH-CAM supercell at one k-point, with the atoms held where r²SCAN left them after a search in PBEsol, and corrected for its size", "program": "VASP 6.6.1, with our DFT code for the band gap and the permittivities, and pydefect 0.10.1 for the correction", "known_error": "Only four levels of V to Ni in semiconductors were checked, which were 0.5 eV from measured ones on average and up to 1.2."}, "notes": ["Charges from +1 to −1 were calculated, in a supercell of 48 atoms whose images lie 12.0 Å apart. There, at one mean-value k-point, away from Γ, VASP relaxed twelve defect structures with PBEsol, and then, with r²SCAN, the best at each charge that the defect held. A relaxation stops, often at its first step in the second functional, once it is predicted to gain under 4 meV more in the first or 8 meV in the second, and that gain is counted. One that runs out of steps may have up to 50 meV left. The size correction (after Kumagai and Oba) uses a static permittivity of 24.", "Only the nearest neighbours are listed, so longer bonds may be left out."], "caution": "Some of these results are doubtful; see the notes after them.", "structure": {"origin_choice": 2, "cell": {"a": 8.504}, "sites": [["W", "8a", 0.125, 0.125, 0.125], ["N", "16c", 0, 0, 0]], "relaxed_in": "r²SCAN", "starting_structure": "a calculated one from the Materials Project"}, "values": {"host_band_gap_eV": 1.81}, "ground_state": {"method": "r²SCAN", "program": "our DFT code", "energy_above_hull_meV_per_atom": 166, "magnetic_order": "none"}, "notes_on_the_results": {"notes": ["VASP then ran DD-RSH-CAM on four of the defect's structures and on the perfect cell, with the atoms held. Those are the states that were stable in r²SCAN or might become so, with any other spin that lay lowest in PBEsol but that neither of the two could hold, and the hybrid hasn't tested any other charge. The valence-band top is the perfect cell's highest level, moved by r²SCAN's step from its k-point to the true top, and the gap of 1.8 eV is DD-RSH-CAM's by our DFT code. These values leave out spin–orbit coupling, which narrows the ground state's gap by 0.05 eV. DD-RSH-CAM's share of exact exchange falls from 100% at short range to 12% at long range, which is the inverse of the crystal's electronic permittivity, and is half way between at 0.5 Å. Where a band edge is made of d levels whose shell isn't full, DD-RSH-CAM's gap can be far too wide: by 1 to 3 eV in the monoxides from MnO to NiO (Liu et al., 2020, J. Phys.: Condens. Matter 32, 015502). In our tests it is 0.7 eV too wide in TiO₂, whose shell is empty, and in LiCoO₂, whose cobalt has no moment, it is 6.5 eV where HSE06 gives 4.2.", "The study in r²SCAN doesn't give +1 as a stable charge. In the hybrid, our test of the orbitals doesn't show the last carriers there to be the band's own. They may still lie largely on the host's atoms, so that charge is less sure.", "As the Fermi level rises through the gap, the defect's charge seems to go from +1 to 0, then −1. (+1/0) isn't settled, and came out 0.47 eV above the valence-band top and 1.34 eV below the conduction-band bottom. (0/−1) isn't settled, and came out 0.96 eV above the valence-band top and 0.86 eV below the conduction-band bottom.", "Counting from the valence-band top, the study from r²SCAN's energies, in HSE06's gap of 1.4 eV, has (0/−1) at 0.57 eV. That puts (0/−1) 0.80 eV below HSE06's conduction-band bottom.", "At a charge of −1, it has 4 N at 1.80 Å, where W had 4 N at 1.84 Å. At a charge of 0, with one unpaired electron and 70% of the atoms' spin on one V, four N and two W, it has 4 N at 1.79 Å, where W had 4 N at 1.84 Å. At a charge of +1, with two unpaired electrons and 45% of the atoms' spin on one V and four N, it has 4 N at 1.79 Å, where W had 4 N at 1.84 Å.", "At a charge of +1, DD-RSH-CAM leaves a force of 1.9 eV/Å, net of any in the perfect cell, on an atom, so that state might gain up to some tenths of an eV by relaxing.", "Where V has a partly filled d or f shell, its levels are less sure, since its structures and spins come from semilocal functionals, and a hybrid too can misplace such a shell. At a charge of +1 the host's own atoms have taken moments in the hybrid, which the runs without spin lack. That can make it far too stable, so these levels and energies can't be trusted.", "The remaining notes are on the crystal's structure and ground state.", "The crystal's relaxation moved far from the starting structure.", "The crystal's relaxation began in space group I-42d with 6 atoms in the primitive cell, and ended within 0.03 Å of the higher symmetry of space group Fd-3m.", "Another structure of this formula, one from the Materials Project in space group P6_3/mmc, lies 59 meV per atom below the crystal.", "At its size, the gap in r²SCAN is typically 20 to 40% too narrow, by our tests, and can be under half the real one."]}, "run_times": {"this_property": ["Our DFT code, r²SCAN DFPT permittivity and Born charges with their ground state (6 atoms, 5×5×5 k-mesh, 8×8×8 k-mesh for the density and further k-points of its own for the field's response): 1.9 min on 4 vCPUs (AMD EPYC).", "Our DFT code, RPA@r²SCAN dielectric matrix at one q-point with its ground state (6 atoms, 4 k-points, 641 empty bands, 150 eV screening cutoff): 8 s on 16 vCPUs (AMD EPYC).", "Our DFT code, DD-RSH-CAM single point (6 atoms, 5×5×5 k-mesh): 28 s on 16 vCPUs (AMD EPYC).", "Our DFT code, DD-RSH-CAM's screened stand-in single point with band energies (6 atoms, 5×5×5 k-mesh, bands at 1 k-point): 32 s on 16 vCPUs (AMD EPYC).", "Our DFT code, r²SCAN single point (6 atoms, 6×6×6 k-mesh): 8 s on 4 vCPUs (AMD EPYC).", "Our DFT code, HSE06 single point with band energies (6 atoms, 5×5×5 k-mesh, bands at 1 k-point): 33 s on 16 vCPUs (AMD EPYC).", "Our DFT code, HSE06 single point (6 atoms, 5×5×5 k-mesh): 28 s on 16 vCPUs (AMD EPYC).", "Our DFT code, r²SCAN single point with band energies (6 atoms, 5×5×5 k-mesh, bands at 4 k-points): 5 s on 4 vCPUs (AMD EPYC).", "Our DFT code, r²SCAN DFPT Γ-point phonons, permittivity and Born charges with their ground state (6 atoms, 5×5×5 k-mesh, 8×8×8 k-mesh for the density and further k-points of its own for the field's response): 36 s on 16 vCPUs (AMD EPYC).", "pydefect, finite-size charge corrections, 16 runs: 2 to 3 s each on 4 vCPUs, summing to 36 s.", "Its runs, timed or not, include those on the perfect crystal, and the semilocal search for the defect's structures."]}}